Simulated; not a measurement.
{"formula": "TaNS", "space_group": "R-3m", "property": "band gap under pressure", "method": {"name": "r²SCAN+rVV10, from cells of slightly less and more volume with the shape and atoms relaxed, at 0 K", "program": "dft", "known_error": "In our tests of r²SCAN on nine mostly stiff crystals without moments, the gap's dE/d ln V was on average 1.0 eV from the measured one and its dE/dP 7 meV per GPa, though a soft crystal's error per GPa can be many times that."}, "notes": ["Its molecules, chains or layers are only weakly bound to one another, so the modulus, and any slope per GPa, is rough.", "The slopes leave out spin–orbit coupling, which can change them."], "caution": "Some of these results are doubtful; see the notes after them.", "structure": {"cell": {"a": 3.433, "c": 27.318}, "sites": [["Ta", "6c", 0, 0, 0.217], ["N", "6c", 0, 0, 0.1384], ["S", "6c", 0, 0, 0.391]], "relaxed_in": "r²SCAN+rVV10", "starting_structure": "a calculated one from the Alexandria database"}, "values": {"gap_slope_with_pressure_meV_per_GPa": -12.7, "gap_slope_with_log_volume_eV": 0.62, "least_direct_gap_slope_with_log_volume_eV": 0.63, "hydrostatic_bulk_modulus_GPa": 48.7}, "ground_state": {"method": "r²SCAN+rVV10", "program": "dft", "energy_above_hull_meV_per_atom": 0, "band_gap_eV": 1.03, "band_gap_with_spin_orbit_eV": 0.95, "magnetic_order": "none"}, "notes_on_the_results": {"notes": ["With 2% less and more volume (steps of 0.02 in ln V), and the shape and atoms relaxed, the pressure changes by +1.16 and −0.79 GPa, which is a bulk modulus of 48.7 GPa. Each 1% of volume changes a by 0.10% and c by 0.80%.", "The r²SCAN+rVV10 gap changes by −12 meV when squeezed and by +12 meV when stretched, so dE/d ln V is 0.62 eV and dE/dP is −12.7 meV per GPa.", "The gap stays direct, so the least direct gap has nearly the same slope.", "A slope of under 1 eV in the volume is within the method's error, so even its sign is unsure.", "The remaining notes are on the crystal's structure and ground state.", "The crystal's relaxation moved far from the starting structure.", "At its size, the gap in r²SCAN+rVV10 is typically 20 to 40% too narrow, by our tests, and can be under half the real one."]}, "run_times": {"this_property": ["r²SCAN+rVV10 relaxation in a fixed cell, 5 runs (6 atoms, 432 k-points): from 5 s (1 step) to 7 s (5 steps) on 16 vCPUs, summing to 30 s.", "r²SCAN+rVV10 relaxation in a fixed cell, 2 runs (6 atoms, 432 k-points, 4 steps): 10 s each on 4 vCPUs (AMD EPYC).", "r²SCAN+rVV10 single point with band energies, 3 runs (6 atoms, 98 k-points, bands at 40 k-points): 5 s each on 4 vCPUs (AMD EPYC), summing to 15 s.", "Together these used 10 vCPU-minutes."]}}